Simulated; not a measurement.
{"formula": "Na2Nb4O11", "space_group": "R-3c", "property": "band gap", "method": {"name": "HSE06, without phonons or spin–orbit coupling, but for the values that name the coupling", "program": "dft"}, "notes": ["Coordinates of k are in the reciprocal axes of the conventional cell.", "The remaining notes are on the crystal's structure and ground state.", "A measured crystal that otherwise matches it is reported with a distortion to a lower symmetry, which the calculated one lacks."], "structure": {"cell": {"a": 6.223, "c": 36.676}, "sites": [["Na", "12c", 0, 0, 0.1652], ["Nb", "6b", 0, 0, 0], ["Nb", "18e", 0.3624, 0, 0.25], ["O", "12c", 0, 0, 0.0941], ["O", "18e", 0.7536, 0, 0.25], ["O", "36f", 0.0329, 0.2774, 0.5307]], "relaxed_in": "r²SCAN", "starting_structure": "a calculated one from the Materials Project"}, "values": {"band_gap_eV": 4.16, "gap_type": "indirect", "valence_top_at": "Γ", "conduction_bottom_at": "zone-boundary point k = (0, 0.5, 1)", "least_direct_gap_eV": 4.35, "least_direct_gap_at": "zone-boundary point k = (0, 0.5, 1)", "band_gap_with_spin_orbit_eV": 4.13}, "measured": ["Measured on Na2Nb4O11 (C2/c): band gap 3.6 eV (powder)."], "ground_state": {"method": "r²SCAN", "program": "dft", "energy_above_hull_meV_per_atom": 8, "band_gap_eV": 3.17, "magnetic_order": "none"}, "notes_on_the_results": {"notes": ["The gap with spin–orbit coupling is HSE06's, less the 0.03 eV that the coupling takes from the gap in r²SCAN on this structure."], "on_the_method": {"known_error": "In our tests on 35 oxides of early transition metals to which it gave over 4 eV, HSE06's gap was always wider than the measured one, mostly an edge of absorption, by 1.0 eV on average."}}, "run_times": {"this_property": ["HSE06 single point with band energies (34 atoms, 16 k-points, bands at 2 k-points): 31 s on 16 vCPUs (AMD EPYC).", "r²SCAN+SOC single point with band energies (34 atoms, 32 k-points, with a search for the band edges over many further k-points): 22 s on 16 vCPUs (AMD EPYC).", "Together these used 14 vCPU-minutes.", "Of these, the runs added for a study of the band edges with spin–orbit coupling (methods run: r²SCAN+SOC) used 5.9 vCPU-minutes.", "A calculation may also rest on runs that weren't added for it."]}}